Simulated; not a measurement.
{"formula": "C10H10Cl2", "space_group": "P2_1", "property": "orbital make-up of the electronic states", "method": {"name": "r²SCAN+rVV10, with Löwdin's projections of the states", "program": "our DFT code", "known_error": "In our tests on 61 crystals, our DFT code and VASP agreed within 0.05 eV on a centre and 1 point on a share nine times in ten, but another choice of orbitals often changes a share by 10 to 60% of itself, and typically moves a centre by 0.1 eV, or by 0.3 for an early metal's d and 0.7 for a metal's p."}, "notes": ["Our DFT code projects the states on free atoms' orbitals, made orthogonal by Löwdin's method, and our own script averages over energy, so counts and shares are approximate.", "A shell's centre is the mean energy of the middle 80% of its filled states, over all its element's atoms, and its marks are the means around their 10% and 90% points. Its count includes its share of the bonds, so a formally empty shell has one too.", "Energies are from the valence-band top, and states are counted down to −12 eV, or −17 for C 2p and Cl 3p. A shell may have gaps between its marks, so its centre is a mean and needn't be a level. Weight in a distant band can pull a mark far out, and the centre too.", "The shares of the highest filled and the lowest empty state are means over any states that are degenerate with them. Those within 0.3 eV can differ, since a flatter band nearby can outweigh that state.", "The rest of the states lies in shells that aren't named, such as most elements' outer s, or in no orbital, as between the atoms.", "The remaining notes are on the crystal's structure and ground state.", "In a crystal of molecules, the gap in r²SCAN+rVV10 was typically 35 to 45% narrower than by G₀W₀ in our tests."], "values": {"filled_shells": {"C 2p": {"electrons_per_atom": 3.1, "centre_eV": null, "lower_mark_eV": null, "upper_mark_eV": -0.9}, "H 1s": {"electrons_per_atom": 0.7, "centre_eV": -5.06, "lower_mark_eV": -9.4, "upper_mark_eV": -2.1}, "Cl 3p": {"electrons_per_atom": 5.2, "centre_eV": -2.44, "lower_mark_eV": -5.8, "upper_mark_eV": -1.3}}, "shares_within_0.3_eV_of_the_valence_band_top_percent": {"C 2p": 91, "H 1s": 4, "Cl 3p": 4, "the rest": 1}, "shares_within_0.3_eV_of_the_conduction_band_bottom_percent": {"C 2p": 60, "Cl 3p": 22, "H 1s": 3, "the rest": 14}, "shares_of_the_highest_filled_state_percent": {"C 2p": 91, "H 1s": 6, "Cl 3p": 3, "the rest": 1}, "shares_of_the_lowest_empty_state_percent": {"C 2p": 55, "Cl 3p": 26, "H 1s": 3, "the rest": 16}}, "structure": {"cell": {"a": 7.267, "b": 7.596, "c": 8.024, "beta": 101.48}, "sites": [["C", "2a", 0.0016, 0, 0.0685], ["C", "2a", 0.0402, 0.5593, 0.762], ["C", "2a", 0.1311, 0.0461, 0.3795], ["C", "2a", 0.1804, 0.076, 0.0323], ["C", "2a", 0.212, 0.0755, 0.8662], ["C", "2a", 0.2956, 0.1517, 0.342], ["C", "2a", 0.3207, 0.1431, 0.1619], ["C", "2a", 0.3776, 0.1403, 0.8291], ["C", "2a", 0.4878, 0.2069, 0.124], ["C", "2a", 0.4832, 0.7064, 0.0413], ["H", "2a", 0.0123, 0.8561, 0.0688], ["H", "2a", 0.0819, 0.6983, 0.7682], ["H", "2a", 0.1162, 0.5314, 0.0349], ["H", "2a", 0.0999, 0.0838, 0.5016], ["H", "2a", 0.1025, 0.0238, 0.766], ["H", "2a", 0.156, 0.4839, 0.7297], ["H", "2a", 0.3546, 0.7585, 0.0704], ["H", "2a", 0.4002, 0.1394, 0.6997], ["H", "2a", 0.4254, 0.1191, 0.4303], ["H", "2a", 0.4064, 0.76, 0.7737], ["Cl", "2a", 0.21, 0.8175, 0.4077], ["Cl", "2a", 0.2528, 0.3831, 0.3971]], "relaxed_in": "r²SCAN+rVV10", "starting_structure": "a measured one from the Crystallography Open Database"}, "ground_state": {"method": "r²SCAN+rVV10", "program": "our DFT code", "energy_above_hull_meV_per_atom": 111, "magnetic_order": "none"}, "notes_on_the_results": {"notes": ["Part of C 2p lies far down, among the s bands, which pull its lower mark down to −11.4 eV, and can pull its centre too, which comes out at −4.95 eV, so neither is given as a value."]}, "run_times": {"this_property": ["Our DFT code, r²SCAN+rVV10 single point with density of states (44 atoms, 4×4×4 k-mesh, 448-point k-mesh for the density of states): 3.1 min on 16 vCPUs (Intel Xeon)."]}}